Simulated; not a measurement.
{"formula": "CaCl2", "space_group": "Pnnm", "property": "relaxed structure and ground state", "method": {"name": "PBEsol", "program": "VASP 6.6.1", "in_general": "The crystal is relaxed with density functional theory in VASP, a plane-wave PAW code, using PBEsol, a GGA functional, with spin. DFT starts from a learned potential's guess (PET-MAD or PET-OMat) where that lies near the starting structure, and from the starting structure too where the guess goes far. A few collinear magnetic orders are tried wherever a moment survives, and the relaxation keeps the starting symmetry unless such an order lowers it. All this is at 0 K, for perfectly ordered crystals, without zero-point energy, spin–orbit coupling, a Hubbard U or long-range dispersion forces. VASP gives the energies, forces and stresses, and our own optimiser moves the atoms and the cell, with the stress corrected for the finite cutoff."}, "values": {"volume_Å3_per_atom": 27.26, "density_g_per_cm3": 2.25, "formation_energy_eV_per_atom": -2.458, "band_gap_eV": 5.38, "least_direct_gap_eV": 5.38, "magnetic_order": "none"}, "structure": {"cell": {"a": 6.175, "b": 6.423, "c": 4.124}, "sites": [["Ca", "2a", 0, 0, 0], ["Cl", "4g", 0.2722, 0.3334, 0]], "relaxed_in": "PBEsol", "starting_structure": "a measured one from the Crystallography Open Database", "before_relaxation": {"space_group": "Pnnm", "cell": {"a": 6.24, "b": 6.43, "c": 4.2}, "sites": [["Ca", "2a", 0, 0, 0], ["Cl", "4g", 0.275, 0.325, 0]]}}, "measured": ["Measured at an unlisted temperature: a = 6.240 Å, b = 6.430 Å and c = 4.200 Å (Zeitschrift für Kristallographie 90, 374, 1935; COD 1011280). Cells that old were often given in kX units, and so may be 0.2% too short. The relaxed volume is 2.9% smaller. In the measured cell, the relaxed fractional coordinates put every atom within 0.06 Å of its measured place."], "notes_on_the_results": {"notes": ["Relaxed CaCl₂: space group Pnnm, 6 atoms in the primitive cell, 27.26 Å³ per atom, 2.25 g/cm³", "Neighbours: Ca has 6 Cl at 2.72 Å [CaCl₆ octahedron, angles 81 to 99°]. Cl has 3 Ca at 2.72 Å.", "Formation energy: −2.458 eV per atom, from fcc Ca (space group Fm-3m) and Cl₂ molecules.", "Magnetism: no moments survive from a start with parallel spins.", "Band gap (PBEsol): 5.38 eV, direct, at Γ."]}, "run_times": {"this_calculation": ["VASP, PBEsol single point, 2 runs (6 atoms): 12 s (128 k-points) and 20 s (24 k-points, spin-polarised, light settings) on 16 vCPUs (AMD EPYC).", "The learned potential PET-OMat, finite-difference Hessian to precondition DFT's relaxation (6 atoms): 10 s on 4 vCPUs (AMD EPYC).", "VASP, PBEsol relaxation (6 atoms, 24 k-points, 3 steps): 30 s on 16 vCPUs (AMD EPYC).", "VASP, PBEsol single point with band energies (6 atoms, 54 k-points, bands at 91 k-points): 34 s on 16 vCPUs (Intel Xeon).", "Together these used 26 vCPU-minutes."]}}